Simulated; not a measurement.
{"material": "amorphous SiO₂/largely crystalline HfO₂ with an oxide layer of 75% Al and 25% P", "family": "dipole layers between amorphous silica and largely crystalline hafnia", "design": {"dopant": "Al", "codopant": "P", "share": 25}, "added_cations_1e14_per_cm2": {"Al": 5.44, "P": 1.81}, "method": "Learned potentials made this structure. NEP89 quenched the two films, and PET-MAD relaxed them, and then, with every mass set to 25 u, melted the middle of the stack at 5000 K, held it at 3200 K for 4.5 ps, cooled it to 1400 K in 9 ps and then to 100 K, and relaxed it. r²SCAN at 500 eV (PAW, Γ point, dipole correction) then relaxed it for up to 12 steps, towards 0.12 eV/Å. Atoms tagged 0 stayed where the potentials put them, and those tagged 2 moved as one body. The undoped stacks' and crystalline oxides' values were calculated beforehand in the DFT code, with the same PAW files. A threshold shift is the vacuum step of a blank, which is the same stack with a layer of HfO₂, less this stack's. In trials with P alone, no chain of bonds joined the silica to the hafnia in 3 of 16 cells. The shift of such a cell is that of two separate faces with the oxide between them, and not of a bonded gate stack.", "check_against_measurements": "This method missed its check: for six elements, differences between mean shifts were 0.32 V off, where 0.25 was allowed and predicting no change gives 0.44. That supports a large change's direction, and not its size. The other quantities are unchecked. Measured with Al alone, in other stacks: +40 mV for each 10¹⁴/cm² (Suarez-Segovia et al., IEEE Electron Device Letters), and +0.12 V for 0.56 nm of its oxide (Zheng et al., IEEE Transactions on Electron Devices, 2022). No measured shift was compared for P.", "limits": "There is no silicon channel, gate metal or fixed charge, and the layer was put at the interface by hand. The potentials have no explicit long-range electrostatics. PET-MAD's energies favour large dipoles more than r²SCAN's do, so it probably exaggerates differences between layers. The slab's free faces can set its gap. The melt's height is fixed by an assumed volume for each oxide, which the added thickness mostly repeats.", "note": "This is one small glass. Its step scatters from glass to glass by 0.6 to 1.2 V, depending on the layer, so only the mean of many is a prediction. A state's shares are as the DFT code divides it among the atoms, and another division would give other shares.", "zero_of_the_shifts": "The blank only adds HfO₂ to HfO₂, which should shift nothing, yet its vacuum step lies 0.26 ± 0.05 V from that of the stack with no layer, for an unknown cause. So the zero of these shifts is unsure by about that much, and those from the blank were mostly more negative than the measured ones.", "threshold_shift_of_all_cells_V": {"mean": 0.041, "standard_error": 0.094, "cells": 127, "mean_from_the_stack_with_no_layer": 0.302}, "r2SCAN": {"vacuum_step_hafnia_less_silica_eV": -2.528, "slab_gap_eV": 3.797, "highest_filled_state_shares": {"O": 0.96, "Si": 0.03, "Hf": 0.0, "Al": 0.01, "P": 0.0}, "lowest_empty_state_shares": {"O": 0.39, "Si": 0.0, "Hf": 0.61, "Al": 0.0, "P": 0.0}, "threshold_shift_V": 1.512, "largest_force_left_eV_per_angstrom": 0.067, "dopants": {"Al": {"effective_coordination_number": 4.01, "oxygen_bond_angstrom": 1.777, "share_of_its_oxygens_on_Si": 0.32, "share_of_its_oxygens_on_Hf": 0.45}, "P": {"effective_coordination_number": 3.97, "oxygen_bond_angstrom": 1.535, "share_of_its_oxygens_on_Si": 0.12, "share_of_its_oxygens_on_Hf": 0.38}}, "Si_O_Si_bridges": 43, "oxygens_on_one_Si": 10, "O_O_bonds": 0}, "structure_from_the_learned_potentials": {"cell_angstrom": [10.5, 10.5, 29.0], "elements": "O Si O O O Si Si Si Si O O Si O O O O Si O O O O O O Si O Si O O O O O Si O O O O Si O O Si O O Si O Si Si O O O Si Si Si Si O Si Si O Si O O O Si Si O O O O O O O O O O Hf O O O Hf Hf Hf O O O Hf O O O O Hf Hf Hf Hf O Hf Hf O O O O O Hf Hf O O O Hf Hf Hf O O O O O O O Hf O O O O O O O Hf O O Hf Hf Hf O O Hf O O O O Hf O O O O O O Hf O O Al Al O Al O O O O O Al O Al P Al O O O O O P", "tags": "1001110111111100000110001101011101111010101110000101000111010000011100012222111221212111111121221122212122212222111211122112121221112211221122121111111111111111111111", "positions_angstrom": [[4.31, 10.388, 11.769], [4.524, 10.298, 5.856], [1.972, 4.996, 6.402], [3.116, 0.095, 9.5], [1.448, 4.097, 10.235], [1.386, 0.851, 16.046], [3.104, 3.962, 6.972], [9.554, 6.09, 11.956], [5.673, 9.7, 11.133], [1.029, 8.718, 10.267], [8.072, 6.476, 12.514], [1.028, 9.625, 11.665], [3.486, 2.396, 10.47], [7.06, 3.256, 10.608], [4.598, 0.019, 7.494], [3.506, 0.895, 5.192], [0.924, 6.164, 6.867], [7.426, 4.479, 6.249], [9.435, 8.549, 8.566], [0.123, 6.462, 13.047], [6.487, 0.592, 10.954], [1.912, 10.171, 6.797], [0.801, 6.593, 8.436], [9.848, 1.529, 6.2], [1.566, 8.888, 12.944], [6.688, 6.697, 11.723], [3.828, 8.836, 5.632], [8.398, 1.633, 12.163], [4.62, 3.964, 6.305], [3.741, 4.223, 13.808], [2.94, 6.493, 12.897], [0.05, 7.684, 9.434], [3.237, 8.404, 8.15], [4.909, 0.367, 15.388], [5.498, 5.954, 12.526], [9.671, 4.5, 11.587], [3.24, 0.837, 10.906], [7.57, 10.186, 7.449], [6.008, 2.275, 12.966], [2.565, 8.672, 6.676], [10.013, 10.152, 11.878], [9.697, 3.078, 6.606], [6.919, 2.011, 11.642], [6.339, 8.343, 11.773], [3.987, 5.388, 12.527], [2.15, 1.126, 6.075], [9.974, 0.565, 7.513], [9.91, 5.659, 6.483], [6.497, 2.114, 6.836], [3.032, 3.929, 9.972], [7.138, 0.727, 6.265], [9.415, 0.932, 11.114], [8.919, 4.444, 6.955], [8.658, 4.427, 8.573], [4.135, 9.626, 8.778], [7.267, 4.485, 9.533], [5.358, 9.119, 9.65], [0.435, 3.501, 11.37], [6.092, 4.233, 8.451], [1.843, 0.547, 11.615], [2.488, 2.455, 6.971], [8.942, 10.105, 8.331], [6.124, 3.7, 6.908], [1.508, 7.546, 6.193], [8.492, 1.073, 5.42], [6.942, 5.914, 10.28], [8.766, 0.342, 9.751], [9.733, 6.867, 10.54], [3.309, 4.565, 8.437], [6.03, 0.002, 5.32], [0.724, 1.404, 5.343], [3.848, 4.819, 11.032], [3.622, 2.757, 21.99], [5.372, 3.874, 22.271], [0.125, 5.284, 21.789], [5.365, 5.244, 23.74], [1.113, 4.74, 15.267], [7.338, 0.128, 19.7], [7.14, 5.474, 19.569], [7.125, 1.291, 23.38], [7.122, 0.034, 21.798], [9.023, 1.458, 19.52], [1.871, 10.494, 23.752], [5.366, 3.043, 18.194], [7.119, 8.008, 21.981], [5.369, 4.104, 20.034], [5.273, 9.615, 20.136], [1.054, 1.106, 17.667], [1.937, 7.968, 18.443], [3.476, 0.188, 19.716], [0.103, 5.336, 19.649], [1.961, 2.796, 18.586], [3.61, 5.284, 21.789], [6.053, 1.752, 14.858], [8.875, 3.872, 22.274], [8.868, 5.247, 23.741], [1.898, 9.353, 20.06], [5.414, 6.657, 20.096], [8.877, 10.495, 23.75], [5.372, 10.495, 23.754], [5.369, 9.125, 22.281], [3.631, 5.486, 19.721], [3.619, 0.033, 21.797], [7.074, 9.051, 18.497], [0.124, 2.757, 21.992], [3.615, 6.536, 23.374], [1.872, 3.875, 22.277], [0.114, 0.109, 19.512], [0.124, 0.035, 21.793], [0.118, 8.009, 21.984], [5.376, 2.437, 23.8], [1.864, 7.688, 23.804], [8.859, 4.191, 20.167], [3.591, 9.408, 18.084], [3.531, 4.113, 18.226], [3.623, 1.288, 23.38], [7.285, 3.907, 18.26], [9.014, 9.429, 20.135], [9.023, 6.55, 19.094], [1.875, 2.437, 23.808], [5.37, 7.685, 23.802], [0.193, 8.912, 18.148], [3.764, 1.674, 18.444], [7.117, 6.538, 23.37], [1.742, 1.398, 20.041], [7.115, 5.283, 21.785], [5.293, 8.059, 18.599], [8.87, 9.125, 22.277], [0.124, 1.286, 23.381], [0.088, 3.726, 18.397], [5.2, 8.314, 16.439], [8.762, 8.224, 17.809], [7.126, 2.758, 21.987], [8.865, 7.687, 23.801], [1.702, 6.657, 19.914], [1.907, 4.136, 20.172], [1.868, 9.125, 22.278], [3.618, 8.008, 21.99], [6.587, 6.571, 17.89], [1.152, 6.179, 17.422], [1.869, 5.245, 23.751], [8.873, 2.438, 23.807], [8.148, 7.697, 16.088], [0.118, 6.539, 23.374], [8.812, 10.362, 17.274], [10.41, 2.126, 10.697], [4.015, 9.66, 16.244], [1.542, 7.288, 13.495], [5.956, 5.758, 15.209], [6.506, 7.068, 16.112], [3.261, 5.533, 16.11], [3.646, 6.89, 18.291], [10.325, 0.705, 15.447], [7.854, 0.948, 15.189], [5.287, 3.211, 16.075], [4.623, 4.752, 15.332], [2.052, 2.198, 15.432], [1.967, 3.522, 14.26], [1.777, 5.898, 16.012], [8.884, 3.02, 18.581], [2.32, 10.054, 15.908], [8.949, 2.315, 16.902], [1.642, 7.241, 15.29], [6.315, 1.4, 18.66], [1.232, 3.275, 12.752], [8.988, 0.955, 16.229]]}, "structure_after_r2SCAN": {"cell_angstrom": [10.5, 10.5, 29.0], "elements": "O Si O O O Si Si Si Si O O Si O O O O Si O O O O O O Si O Si O O O O O Si O O O O Si O O Si O O Si O Si Si O O O Si Si Si Si O Si Si O Si O O O Si Si O O O O O O O O O O Hf O O O Hf Hf Hf O O O Hf O O O O Hf Hf Hf Hf O Hf Hf O O O O O Hf Hf O O O Hf Hf Hf O O O O O O O Hf O O O O O O O Hf O O Hf Hf Hf O O Hf O O O O Hf O O O O O O Hf O O Al Al O Al O O O O O Al O Al P Al O O O O O P", "tags": "1001110111111100000110001101011101111010101110000101000111010000011100012222111221212111111121221122212122212222111211122112121221112211221122121111111111111111111111", "positions_angstrom": [[4.474, 10.451, 11.755], [4.524, 10.298, 5.856], [1.972, 4.996, 6.402], [3.157, 0.105, 9.53], [1.598, 4.118, 10.342], [2.283, 0.89, 15.8], [3.104, 3.962, 6.972], [9.642, 6.133, 12.012], [5.801, 9.811, 11.012], [1.05, 8.796, 10.202], [8.112, 6.48, 12.443], [1.145, 9.653, 11.624], [3.612, 2.411, 10.469], [7.224, 3.387, 10.59], [4.598, 0.019, 7.494], [3.506, 0.895, 5.192], [0.924, 6.164, 6.867], [7.426, 4.479, 6.249], [9.435, 8.549, 8.566], [0.079, 6.616, 13.183], [6.483, 0.751, 10.647], [1.912, 10.171, 6.797], [0.801, 6.593, 8.436], [9.848, 1.529, 6.2], [1.793, 8.836, 12.799], [6.81, 6.886, 11.597], [3.828, 8.836, 5.632], [8.35, 1.533, 12.142], [4.62, 3.964, 6.305], [4.248, 4.365, 13.652], [2.81, 6.235, 12.669], [0.081, 7.71, 9.424], [3.237, 8.404, 8.15], [5.823, 0.566, 15.22], [5.485, 6.376, 12.386], [9.866, 4.536, 11.76], [3.351, 0.864, 10.919], [7.57, 10.186, 7.449], [6.113, 2.383, 12.807], [2.565, 8.672, 6.676], [10.141, 10.176, 11.947], [9.697, 3.078, 6.606], [6.964, 2.073, 11.465], [6.657, 8.56, 11.641], [4.149, 5.48, 12.352], [2.15, 1.126, 6.075], [9.974, 0.565, 7.513], [9.91, 5.659, 6.483], [6.497, 2.114, 6.836], [3.156, 3.936, 9.967], [7.138, 0.727, 6.265], [9.51, 0.924, 11.158], [8.919, 4.444, 6.955], [8.658, 4.427, 8.573], [4.135, 9.626, 8.778], [7.283, 4.58, 9.481], [5.357, 9.089, 9.634], [0.62, 3.533, 11.509], [6.092, 4.233, 8.451], [1.964, 0.58, 11.647], [2.488, 2.455, 6.971], [8.942, 10.105, 8.331], [6.124, 3.7, 6.908], [1.508, 7.546, 6.193], [8.492, 1.073, 5.42], [6.988, 6.039, 10.182], [8.885, 0.342, 9.78], [9.854, 6.872, 10.583], [3.309, 4.565, 8.437], [6.03, 0.002, 5.32], [0.724, 1.404, 5.343], [4.137, 4.815, 10.899], [4.651, 3.043, 21.651], [6.402, 4.16, 21.933], [1.155, 5.57, 21.451], [6.395, 5.53, 23.402], [1.911, 4.74, 15.346], [8.361, 0.342, 19.31], [8.144, 5.71, 19.222], [8.154, 1.577, 23.042], [8.152, 0.32, 21.46], [10.03, 1.713, 19.243], [2.9, 10.78, 23.414], [6.386, 3.288, 17.829], [8.149, 8.294, 21.643], [6.366, 4.344, 19.68], [6.297, 9.89, 19.798], [2.052, 1.228, 17.418], [2.922, 8.217, 18.212], [4.499, 0.452, 19.388], [1.131, 5.589, 19.29], [2.975, 3.025, 18.234], [4.64, 5.57, 21.451], [6.888, 1.925, 14.543], [9.905, 4.158, 21.935], [9.898, 5.533, 23.402], [2.911, 9.627, 19.755], [6.414, 6.906, 19.79], [9.907, 10.781, 23.412], [6.402, 10.781, 23.415], [6.399, 9.411, 21.942], [4.642, 5.715, 19.374], [4.648, 0.319, 21.458], [8.113, 9.13, 18.279], [1.154, 3.043, 21.653], [4.645, 6.822, 23.036], [2.902, 4.161, 21.939], [1.122, 0.375, 19.213], [1.153, 0.321, 21.454], [1.148, 8.295, 21.646], [6.405, 2.723, 23.462], [2.894, 7.974, 23.466], [9.884, 4.453, 19.834], [4.587, 9.647, 17.793], [4.534, 4.375, 17.82], [4.653, 1.574, 23.042], [8.309, 4.111, 17.941], [10.05, 9.68, 19.821], [9.998, 6.779, 18.75], [2.904, 2.723, 23.469], [6.4, 7.971, 23.464], [1.198, 9.142, 17.814], [4.795, 1.942, 18.148], [8.147, 6.824, 23.031], [2.772, 1.674, 19.727], [8.144, 5.569, 21.447], [6.282, 8.276, 18.289], [9.9, 9.411, 21.938], [1.154, 1.572, 23.042], [1.104, 3.915, 18.114], [6.168, 8.5, 16.144], [9.787, 8.428, 17.465], [8.156, 3.044, 21.648], [9.895, 7.973, 23.463], [2.719, 6.927, 19.688], [2.95, 4.389, 19.813], [2.898, 9.411, 21.939], [4.647, 8.294, 21.652], [7.467, 6.684, 17.551], [2.086, 6.331, 17.332], [2.898, 5.531, 23.413], [9.903, 2.724, 23.469], [9.06, 7.864, 15.805], [1.148, 6.825, 23.036], [9.665, 10.611, 17.111], [10.487, 2.171, 10.889], [4.944, 9.793, 15.965], [1.635, 7.264, 13.388], [6.725, 5.935, 14.916], [7.42, 7.205, 15.79], [4.036, 5.956, 15.725], [4.608, 7.135, 17.986], [11.207, 0.724, 15.249], [8.74, 1.191, 14.997], [6.157, 3.415, 15.727], [5.358, 4.962, 15.026], [2.92, 2.245, 15.198], [2.581, 3.597, 14.138], [2.517, 6.046, 15.844], [9.902, 3.249, 18.284], [3.227, 10.097, 15.629], [10.023, 2.525, 16.618], [2.003, 7.286, 15.132], [7.33, 1.623, 18.28], [1.516, 3.324, 12.838], [9.892, 1.153, 15.999]]}, "run_times": ["melt and quench of 2 cells with the learned potential PET-MAD, 64 runs (166 atoms): 2,057 to 5,194 s each on 4 vCPUs (AMD EPYC, Intel Xeon).", "r²SCAN relaxation, 127 runs (166 atoms): 99 to 726 s each on 16 vCPUs (AMD EPYC, Intel Xeon).", "HSE06 single point, 4 runs (166 atoms): 439 to 823 s each on 16 vCPUs (AMD EPYC, Intel Xeon)."]}